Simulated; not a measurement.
{"formula": "Li4CrNbO6", "space_group": "C2", "property": "refractive index and optical absorption", "method": {"name": "r²SCAN+U by independent particles, moved to HSE06's gap, without excitons, local fields, phonons or spin–orbit coupling", "program": "dft", "known_error": "We have no test on magnets, and in our tests on 54 other crystals with direct gaps over 1.2 eV, it missed the refractive index measured below the gap by 3% on average."}, "notes": ["In a magnet one shift for all transitions is crude, and those within an ion's own shell, which colour many such crystals, are missing.", "The onsets share the error of HSE06's gap. In our tests on 44 magnetic insulators of 3d metals, HSE06 missed the measured gap, mostly an edge of absorption, by 0.7 eV on average, and was usually too wide.", "The remaining notes are on the crystal's structure and ground state.", "In our tests on oxides, the gap in r²SCAN with a U missed measured ones by 0.5 eV on average, and was about as often too wide as too narrow.", "r²SCAN+U can choose the wrong magnetic order, or give one to a crystal that really has none."], "caution": "The crystal's structure or ground state is in some doubt; see the notes after the results.", "values": {"refractive_index_at_long_wavelengths": 2.01, "electronic_permittivity": 4.04, "refractive_index_at_589_nm": 2.05, "refractive_index_at_589_nm_by_polarisation": {"perpendicular to the ab plane": 1.98, "along b": 2.08, "along a": 2.1}, "birefringence_at_long_wavelengths": 0.103, "birefringence_at_589_nm": 0.115, "abbe_number": 31, "onset_of_direct_absorption_at_1_per_μm_eV": 4.42, "onset_above_band_gap_eV": 0.15, "onset_of_direct_absorption_at_10_per_μm_eV": 4.63, "direct_absorption_at_589_nm_per_μm": 0, "efficiency_of_an_ideal_solar_cell_0.5_μm_thick_by_direct_absorption_percent": 0.0}, "structure": {"cell": {"a": 5.104, "b": 8.836, "c": 5.105, "beta": 109.46}, "sites": [["Li", "2a", 0, 0, 0], ["Li", "2a", 0, 0.3176, 0], ["Li", "2a", 0, 0.674, 0], ["Li", "2b", 0, 0.1611, 0.5], ["Cr", "2b", 0, 0.829, 0.5], ["Nb", "2b", 0, 0.4949, 0.5], ["O", "4c", 0.2253, 0.6615, 0.7342], ["O", "4c", 0.2467, 0.486, 0.2705], ["O", "4c", 0.2476, 0.8383, 0.2689]], "relaxed_in": "r²SCAN+U (U = 1 eV on Cr)", "starting_structure": "a calculated one from the Open Quantum Materials Database"}, "ground_state": {"method": "r²SCAN+U", "program": "dft", "energy_above_hull_meV_per_atom": 19, "magnetic_order": "antiferromagnetic", "kind_of_order_is_decided_in_this_method": false}, "notes_on_the_results": {"notes": ["Every transition is moved up by 1.27 eV, which makes the least direct gap 4.29 eV, as in HSE06. That is also its band gap, to within 0.02 eV.", "The transition across r²SCAN+U's least direct gap is weak: its Kane energy 2|p|²/m is 0.01 eV, as a mean over polarisations. The first transition at that point whose mean Kane energy is 1 eV or more lies 2.24 eV higher.", "The polarisations' onsets lie close together: their spread, from where one reaches 1 per μm to where all do, is 0.04 eV.", "Up to 11 eV, the mean ε₂, smoothed by 0.1 eV, has peaks of 1.7 at 4.8 eV, 5.5 at 6.9 eV, 4.5 at 8.3 eV and 7.6 at 10.7 eV.", "The remaining notes are on the crystal's structure and ground state.", "The magnetic order is undecided, since the lowest states are too close to rank with confidence.", "The gap depends on the order: in r²SCAN+U and on the same k-points, another state, with a net moment of 3.0 μB per formula unit, has a gap that is 0.21 eV narrower."]}, "run_times": {"this_property": ["HSE06 single point with band energies (24 atoms, 32 k-points, bands at 6 k-points, spin-polarised): 65 s on 16 vCPUs (Intel Xeon).", "r²SCAN+U single point with independent-particle optics (24 atoms, 225 k-points, 151 bands, k·p interpolation between the k-points, spin-polarised): 2.6 min on 16 vCPUs (Intel Xeon).", "r²SCAN+U single point with independent-particle optics (24 atoms, 225 k-points, 1 k-point for the optics, 54 empty bands, spin-polarised): 66 s on 16 vCPUs (Intel Xeon).", "Together these used 77 vCPU-minutes."]}}